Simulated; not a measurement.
{"reaction": "Si(OMe)3(dmae) → Si(OMe)3 + dmae", "what": "Loss of dmae from (2-dimethylaminoethoxy)trimethoxysilane as a radical, in the gas", "ligands": {"OMe": "methoxo", "dmae": "2-dimethylaminoethoxo"}, "about": "Each species is calculated as one uncharged molecule in vacuum, in its lowest form found, whatever its form in a real solid, liquid or vapour. Molecules are chosen to fill series, and some have never been made.", "series": ["Loss of X from Si(OMe)3X as a radical, in the gas", "Loss of dmae from Si(dmae)Z3 as a radical, in the gas"], "method": {"program": "The DFT code, in Gaussian basis sets, with all electrons and scalar relativity (X2C).", "structures": "Shapes, conformers and spins were searched with the learned potential OrbMol-v2. The lowest few of each spin were then relaxed in PBE0-D3(BJ), which also gave the harmonic vibrations. That used x2c-TZVPPall on C and H, and the energies' basis on other atoms.", "energies": "Single points on those structures, each with a search for lower electronic states, in x2c-TZVPPall (quadruple zeta from K on) with added diffuse functions, and with no counterpoise correction. Open shells are unrestricted, and so is a singlet where that lowers it. Each species has the spin that is lowest in ωB97M-V, which is the main method. ωB97M(2) is a double hybrid.", "CCSD(T)": "On restricted Hartree–Fock orbitals, in x2c-TZVPPall, plus MP2's change on going to x2c-QZVPPall with added diffuse functions. Hf to Hg instead have cc-pwCVTZ-PP and cc-pwCVQZ-PP, with core potentials. The valence is correlated, with any shells just under it, and the rest is frozen. It isn't extrapolated to a complete basis.", "thermal_terms": "An ideal gas at 1 bar, of rigid rotors with PBE0-D3(BJ)'s unscaled harmonic vibrations. The entropy of modes under about 100 cm⁻¹ is damped by Grimme's formula. Only one conformer counts, so entropies and free energies of floppy molecules are rough. All the methods share these terms, and the spin–orbit shift.", "charges_and_bond_orders": "Intrinsic charges and spin populations come from the DFT code's own form of intrinsic atomic orbitals, and bond orders are Wiberg–Mayer indices in similar orbitals.", "spin_orbit_coupling": "Only degenerate radicals' first-order lowering is counted, from their PBE0 orbitals, or for a free atom from the DFT code's built-in PBE atom."}, "check_against_measurements": "This reaction counts as unchecked, as the check had too few cases like it. On 36 measured main-group bond enthalpies (nearly all to H, halogens or alkyls, and none of them to Ga or In), ωB97M-V is off by a mean of 10 kJ/mol (3.1%), and passes the marks that were set beforehand.", "check_of_the_search": "Of 139 random reactions that were searched again, with 2.5 times the effort and other random starts, 0 of 263 species and 2 of 32 saddles came out over 4 kJ/mol lower. The largest fall in a barrier was 41 kJ/mol (13%). The reaction enthalpies moved by a mean of 0.1 kJ/mol (0.04%). That leaves out 1 whose repeat hadn't ended.", "products_less_reactants": {"enthalpy_at_298_K_kJ_per_mol": {"ωB97M-V": 525.3, "PBE0-D3(BJ)": 479.8, "r²SCAN-D4": 460.7, "ωB97M(2)": 520.8, "CCSD(T)": 529.7}, "agreement": "The 5 values agree on its sign. They span 69 kJ/mol, or 13% of ωB97M-V's.", "its_parts_kJ_per_mol": {"ωB97M-V electronic energy": 539.7, "spin–orbit shift": 0.0, "PBE0-D3(BJ) zero-point energy": -16.3, "heating to 298 K": 1.9}, "PBE0-D3(BJ)_entropy_at_298_K_J_per_mol_K": 210, "ωB97M-V_Gibbs_energy_at_1_bar_kJ_per_mol": {"298 K": 463, "500 K": 418, "700 K": 374}, "D3(BJ)_dispersion's_part_of_PBE0's_value_kJ_per_mol": 22.3}, "the_broken_bond_in_PBE0-D3(BJ)": {"ligand": "dmae", "binds": "by 1 of its 2 possible donor atoms", "distances_Å": {"Si–O": 1.628, "Si–N": 3.115}, "sum_of_those_bonds'_orders": 0.8, "relaxed_force_constant_N_per_m": 480, "ligand's_intrinsic_charge_e": -0.43, "ligand's_Bader_charge_e": -0.81, "electronic_energy_to_part_the_unrelaxed_fragments_kJ_per_mol": 526, "their_relaxation_afterwards_kJ_per_mol": {"the rest": -5, "the ligand": -27}}, "ceilings_on_the_rate": {"method": "A rough ceiling, as no path was searched: the equilibrium constant, times the rate at which the two products would rejoin if every collision of hard spheres 5 Å across did so, and at most kT/h. A barrier to rejoining, a change of spin or the need to line up makes the real rate lower, perhaps by powers of ten. It's the forward rate alone, in the high-pressure limit, so a small molecule at a reactor's pressure can be far slower, and a surface far faster. The rates aren't checked against measurements, and an error of 10 kJ/mol changes one 8-fold at 300 °C. The methods share their entropies, whose error can be tenfold too, and isn't in the spread.", "200 °C": {"log10_of_the_rate_per_s": {"ωB97M-V": -37.1, "PBE0-D3(BJ)": -32.1, "r²SCAN-D4": -30.0, "ωB97M(2)": -36.6, "CCSD(T)": -37.6}, "spread_across_methods_in_powers_of_ten": 7.6, "in_ωB97M-V": {"set_by": "the products' parting", "ΔH_kJ_per_mol": 524, "log10_of_the_prefactor_of_exp(−ΔH/RT)_per_s": 20.8}}, "300 °C": {"log10_of_the_rate_per_s": {"ωB97M-V": -26.9, "PBE0-D3(BJ)": -22.8, "r²SCAN-D4": -21.0, "ωB97M(2)": -26.5, "CCSD(T)": -27.3}, "spread_across_methods_in_powers_of_ten": 6.3, "in_ωB97M-V": {"set_by": "the products' parting", "ΔH_kJ_per_mol": 524, "log10_of_the_prefactor_of_exp(−ΔH/RT)_per_s": 20.8}}, "400 °C": {"log10_of_the_rate_per_s": {"ωB97M-V": -19.8, "PBE0-D3(BJ)": -16.3, "r²SCAN-D4": -14.8, "ωB97M(2)": -19.5, "CCSD(T)": -20.1}, "spread_across_methods_in_powers_of_ten": 5.4, "in_ωB97M-V": {"set_by": "the products' parting", "ΔH_kJ_per_mol": 523, "log10_of_the_prefactor_of_exp(−ΔH/RT)_per_s": 20.8}}}, "species": [{"species": "Si(OMe)3(dmae)", "name": "(2-dimethylaminoethoxy)trimethoxysilane", "formula": "C7H19NO4Si", "spin": "singlet", "starts_relaxed": {"by the learned potential": 40, "by DFT, until clearly higher": 4}, "in_PBE0-D3(BJ)": {"bonds_to_the_centre": [{"ligand": "OMe", "count": 3, "distances_Å": {"Si–O": 1.626}, "bond_order": 0.76, "relaxed_force_constant_N_per_m": 480, "ligand's_intrinsic_charge_e": -0.46}, {"ligand": "dmae", "count": 1, "binds": "by 1 of its 2 possible donor atoms", "distances_Å": {"Si–O": 1.628, "Si–N": 3.115}, "sum_of_those_bonds'_orders": 0.8, "relaxed_force_constant_N_per_m": 480, "ligand's_intrinsic_charge_e": -0.43}], "angles_degrees": {"O–Si–O": [104, 105, 108, 110, 112, 117]}, "centre's_charge_e": {"intrinsic": 1.81, "Bader": 3.27}, "dipole_moment_D": 1.19, "highest_filled_level_eV": -6.19, "orbital_gap_eV": 6.0, "zero_point_energy_kJ_per_mol": 720.3, "entropy_at_298_K_J_per_mol_K": 572, "strongest_harmonic_infrared_bands_[cm⁻¹,km/mol]": [[1156, 542], [1164, 175], [1219, 284], [2943, 224], [3024, 199]], "atoms_Å": "Si 0.000 0.000 0.000; C -2.166 1.560 0.284; O -0.767 1.416 0.222; H -2.592 0.925 1.065; H -2.638 1.302 -0.669; H -2.391 2.603 0.511; C 1.032 0.372 -2.444; O 0.197 -0.361 -1.581; H 1.026 -0.113 -3.421; H 0.676 1.400 -2.564; H 2.060 0.401 -2.071; C -0.740 -2.569 0.243; O -0.912 -1.213 0.580; H 0.178 -2.972 0.684; H -1.588 -3.128 0.640; H -0.696 -2.709 -0.840; O 1.510 0.147 0.588; C 1.929 0.874 1.719; C 1.403 0.272 3.003; N -0.036 0.372 3.092; C -0.477 1.682 3.499; C -0.621 -0.666 3.902; H 3.022 0.853 1.731; H 1.618 1.919 1.625; H 1.677 -0.786 3.012; H 1.910 0.747 3.863; H -0.146 1.941 4.521; H -1.567 1.726 3.475; H -0.104 2.441 2.812; H -0.340 -1.643 3.507; H -1.709 -0.591 3.862; H -0.314 -0.614 4.961"}}, {"species": "Si(OMe)3", "name": "trimethoxosilicon", "formula": "C3H9O3Si", "spin": "doublet", "⟨S²⟩_in_ωB97M-V": 0.751, "starts_relaxed": {"by the learned potential": 32, "by DFT, until clearly higher": 2}, "in_PBE0-D3(BJ)": {"bonds_to_the_centre": [{"ligand": "OMe", "count": 3, "distances_Å": {"Si–O": 1.635}, "bond_order": 0.82, "relaxed_force_constant_N_per_m": 456, "ligand's_intrinsic_charge_e": -0.45}], "angles_degrees": {"O–Si–O": [108]}, "centre's_charge_e": {"intrinsic": 1.34, "Bader": 2.45}, "centre's_intrinsic_spin_population": 0.73, "dipole_moment_D": 0.55, "highest_filled_level_eV": -5.62, "orbital_gap_eV": 3.81, "zero_point_energy_kJ_per_mol": 335.6, "entropy_at_298_K_J_per_mol_K": 427, "strongest_harmonic_infrared_bands_[cm⁻¹,km/mol]": [[823, 181], [1141, 726], [1209, 246], [3029, 204], [3098, 80]], "atoms_Å": "Si 0.000 0.000 0.000; C 1.445 -1.307 1.879; O 1.193 -0.985 0.527; H 1.682 -0.411 2.458; H 2.299 -1.983 1.908; H 0.588 -1.808 2.337; C 0.248 -0.805 -2.572; O 0.193 0.224 -1.608; H 0.373 -0.341 -3.551; H 1.093 -1.473 -2.386; H -0.674 -1.394 -2.581; C -0.594 2.602 0.453; O 0.165 1.447 0.743; H -0.453 2.915 -0.584; H -1.661 2.433 0.629; H -0.255 3.400 1.113"}}, {"species": "dmae", "name": "2-dimethylaminoethoxyl radical", "formula": "C4H10NO", "smiles": "CN(C)CC[O]", "spin": "doublet", "⟨S²⟩_in_ωB97M-V": 0.758}], "run_times": ["search over shapes, conformers and spins, with the learned potential OrbMol-v2, 3 runs (16 to 32 atoms): 38 to 345 s each on 4 vCPUs (AMD EPYC).", "PBE0-D3(BJ) relaxations and vibrations, in the DFT code (32 atoms): 281 s on 16 vCPUs (AMD EPYC).", "single points in four functionals, with PBE0's charges and bond orders, in the DFT code (32 atoms): 127 s on 16 vCPUs (AMD EPYC).", "PBE0-D3(BJ) relaxations and vibrations, in the DFT code (16 atoms): 60 s on 8 vCPUs (AMD EPYC).", "single points in four functionals, with PBE0's charges and bond orders, in the DFT code (16 atoms): 38 s on 8 vCPUs (AMD EPYC).", "PBE0-D3(BJ) relaxations and vibrations, in the DFT code (16 atoms): 90 s on 4 vCPUs (AMD EPYC).", "single points in four functionals, with PBE0's charges and bond orders, in the DFT code (16 atoms): 119 s on 4 vCPUs (AMD EPYC).", "CCSD(T) in a triple-zeta basis, and MP2 in a quadruple-zeta one, in the DFT code (32 atoms): 50 s on one H200.", "CCSD(T) in a triple-zeta basis, and MP2 in a quadruple-zeta one, in the DFT code, 2 runs (16 atoms): 532 to 837 s each on 16 vCPUs (AMD EPYC).", "PBE0-D3(BJ) single points of the two unrelaxed fragments, in the DFT code (16 atoms): 11 s on 8 vCPUs (AMD EPYC)."]}